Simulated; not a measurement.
{"formula": "BaBrCl", "space_group": "Pnma", "property": "band gap", "method": {"name": "HSE06, without phonons or spin–orbit coupling, but for the values that name the coupling", "program": "dft", "known_error": "In our tests on ten ionic halides to which it gave 4 to 6 eV, HSE06 was 1.1 to 2.6 eV narrower than the measured band gap."}, "notes": ["HSE06's band edges were sought on its k-mesh, at points where the ground state's bands lie at or near their edges, and where its own levels pointed to a narrower gap. So a place that symmetry doesn't fix is usually taken from those bands, and is only rough.", "Coordinates of k are in the reciprocal axes of the conventional cell."], "caution": "The crystal's structure or ground state is in some doubt; see the notes after the results.", "values": {"band_gap_eV": 5.97, "gap_type": "indirect", "valence_top_at": "near k = (0.48, 0.3, 0)", "conduction_bottom_at": "Γ", "least_direct_gap_eV": 6.03, "least_direct_gap_at": "Γ", "band_gap_with_spin_orbit_eV": 5.89}, "structure": {"cell": {"a": 7.928, "b": 4.918, "c": 9.944}, "sites": [["Ba", "4c", 0.23, 0.25, 0.1059], ["Br", "4c", 0.1432, 0.25, 0.4202], ["Cl", "4c", 0.5156, 0.25, 0.661]], "relaxed_in": "r²SCAN+rVV10", "starting_structure": "a calculated one from the Materials Project"}, "ground_state": {"method": "r²SCAN+rVV10", "program": "dft", "energy_above_hull_meV_per_atom": 82, "band_gap_eV": 5.21, "magnetic_order": "none"}, "notes_on_the_results": {"notes": ["The gap with spin–orbit coupling is HSE06's, less the 0.08 eV that the coupling takes from the gap in r²SCAN on this structure.", "The remaining notes are on the crystal's structure and ground state.", "The crystal lies 82 meV per atom above another structure of this formula, one from the Materials Project in space group Pnma too but with its atoms arranged differently."]}, "run_times": {"this_property": ["HSE06 single point with band energies (12 atoms, 16 k-points, bands at 5 k-points): 23 s on 16 vCPUs (AMD EPYC).", "r²SCAN single point, 2 runs (12 atoms): 7 s (45 k-points) and 11 s (108 k-points) on 4 vCPUs (AMD EPYC).", "r²SCAN single point with band energies (12 atoms, 45 k-points, bands at 55 k-points): 10 s on 16 vCPUs (AMD EPYC).", "r²SCAN single point with band energies, 4 runs (12 atoms, 45 k-points): from 8 s (bands at 7 k-points) to 15 s (bands at 15 k-points) on 4 vCPUs (AMD EPYC), summing to 48 s.", "r²SCAN+SOC single point with band energies (12 atoms, 45 k-points, with a search for the band edges over many further k-points): 16 s on 16 vCPUs (AMD EPYC).", "Together these used 17 vCPU-minutes.", "Of these, the runs added for a study of the band edges with spin–orbit coupling (methods run: r²SCAN, r²SCAN+SOC) used 11 vCPU-minutes.", "A calculation may also rest on runs that weren't added for it."]}}